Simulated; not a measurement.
{"material": "MgAl₂Se₄ on GaS", "family": "stacked monolayers of unlike semiconductors", "design": {"first": "GaS", "second": "MgAl2Se4"}, "what": "The band offsets of one monolayer on another. The barrier for an electron is the second sheet's conduction edge less the first's, and for a hole the first's valence edge less the second's. Where a sheet's two faces are of different elements, the one named last faces the other sheet. A polar sheet's free structure may be given either way up. No sheet's stability was tested. Structures are Cartesian, in Å.", "method": "Each free sheet is relaxed in r²SCAN+rVV10 within its structure type, after a rough relaxation in PBEsol. Its band edges against the vacuum are HSE06's, with r²SCAN's shift by spin–orbit coupling. A slightly strained common cell, relaxed in r²SCAN+rVV10, adds the dipole that joining makes. It stands for a twisted or incommensurate stack, on which the spacing and binding depend. The sheets' mixing of states and screening of each other are left out, as are excitons, and an alloy is one ordered cell. All is in VASP, without spin polarisation.", "check_against_measurements": {"summary": "No barrier for electrons was scored against a measurement in this family. Five between dichalcogenides of Mo, W or Pt were missed by 0.07 eV on average (Baranowski 2017, Li 2021, Catanzaro 2023, Zhao 2024, Zhang 2025). The one that was found for another sheet, from MoS₂ into BN, is converted from two measurements for holes that disagree (Xing 2020, Huberich 2026), and the calculation is 1.3 eV under their mean. The barrier for holes failed its check, mostly through doubtful measurements that it missed by up to 2.8 eV, as from WSe₂ into SnS₂ (Zribi 2019). It was 0.4 to 0.5 eV too small into BN from three dichalcogenides (Ulstrup 2019, Sushko 2020, Magorrian 2022), and 0.4 too large from MoSe₂ into PbI₂ (Xiao 2020). From WS₂ into GaS it is 0.97 eV, against 0.58 for stoichiometric GaS and 0.92 for a sulphur-poor film (Lu 2021). The least change below is a guess from those misses. No binding energy was checked.", "properties": {"barrier for electrons": {"bar": "unchecked", "least_change_taken_as_resolved": "0.6 eV"}}, "failed": {"barrier for holes": "an error in a change of 1.12 eV, against a bar of 0.35 and 1.07 for predicting no change, mostly through three doubtful measurements among nine"}}, "caution": "Some of these results are doubtful; see the notes after them.", "first": {"name": "GaS", "formula": "GaS", "structure_type": "like GaSe, with pairs of bonded cations", "edges_against_the_facing_vacuum_eV": {"r2SCAN": {"valence": -6.477, "conduction": -3.628}, "HSE06": {"valence": -6.811, "conduction": -3.51}, "HSE06_with_spin_orbit_shift": {"valence": -6.807, "conduction": -3.509}}, "edges_in_this_cell's_zone": ["0.34 Å⁻¹ from Γ", "M"], "gap_eV": 3.297, "least_direct_gap_eV": 3.82, "vacuum_rise_from_far_to_facing_side_eV": 0.0, "before_relaxing": {"symbols": ["S", "Ga", "Ga", "S"], "cell": [[3.4958, 0.0, 0.0], [-1.7479, 3.027452, 0.0], [0.0, 0.0, 18.517846]], "positions": [[0.0, 2.018301, 7.0], [0.0, 0.0, 8.038923], [0.0, 0.0, 10.478923], [0.0, 2.018301, 11.517846]]}, "relaxed": {"symbols": ["S", "Ga", "Ga", "S"], "cell": [[3.574396, 0.0, 0.0], [-1.787198, 3.095518, 0.0], [0.0, 0.0, 18.595889]], "positions": [[-0.0, 2.063679, 7.0], [-0.0, 0.0, 8.078039], [-0.0, 0.0, 10.51785], [-0.0, 2.063679, 11.595889]]}}, "second": {"name": "MgAl2Se4", "formula": "MgAl2Se4", "structure_type": "octahedra between two planes of tetrahedra", "edges_against_the_facing_vacuum_eV": {"r2SCAN": {"valence": -5.153, "conduction": -3.225}, "HSE06": {"valence": -5.462, "conduction": -3.23}, "HSE06_with_spin_orbit_shift": {"valence": -5.329, "conduction": -3.228}}, "edges_in_this_cell's_zone": ["Γ", "Γ"], "gap_eV": 2.101, "least_direct_gap_eV": 2.101, "vacuum_rise_from_far_to_facing_side_eV": 0.0, "before_relaxing": {"symbols": ["Mg", "Se", "Se", "Al", "Al", "Se", "Se"], "cell": [[3.92225, 0.0, 0.0], [-1.961125, 3.396768, 0.0], [0.0, 0.0, 23.64387]], "positions": [[0.0, 0.0, 11.821935], [1.961125, 1.132256, 13.259772], [-0.0, 2.264512, 10.384098], [1.961125, 1.132256, 15.570261], [-0.0, 2.264512, 8.073609], [0.0, 0.0, 16.64387], [0.0, 0.0, 7.0]]}, "relaxed": {"symbols": ["Mg", "Se", "Se", "Al", "Al", "Se", "Se"], "cell": [[3.870182, 0.0, 0.0], [-1.935091, 3.351676, 0.0], [0.0, 0.0, 23.573022]], "positions": [[0.0, 0.0, 11.786511], [1.935091, 1.117225, 13.23052], [0.0, 2.234451, 10.342501], [1.935091, 1.117225, 15.516418], [0.0, 2.234451, 8.056604], [0.0, 0.0, 16.573022], [0.0, 0.0, 7.0]]}}, "alignment": "type II, with electrons in GaS and holes in MgAl₂Se₄, 1.84 eV apart", "barriers_from_first_into_second_eV": {"electron": 0.262, "hole": -1.459}, "stack": {"principal_strains": [[-0.0223, -0.0223], [0.0239, 0.0239]], "spacing_A": 3.551, "rigid_binding_meV_per_A2": 11.96, "rise_of_second_sheet_by_the_dipole_eV": -0.019, "before_relaxing": {"symbols": ["S", "Ga", "Ga", "S", "S", "Ga", "Ga", "S", "S", "Ga", "Ga", "S", "S", "Ga", "Ga", "S", "S", "Ga", "Ga", "S", "S", "Ga", "Ga", "S", "S", "Ga", "Ga", "S", "S", "Ga", "Ga", "S", "S", "Ga", "Ga", "S", "Mg", "Se", "Se", "Al", "Al", "Se", "Se", "Mg", "Se", "Se", "Al", "Al", "Se", "Se", "Mg", "Se", "Se", "Al", "Al", "Se", "Se", "Mg", "Se", "Se", "Al", "Al", "Se", "Se", "Mg", "Se", "Se", "Al", "Al", "Se", "Se", "Mg", "Se", "Se", "Al", "Al", "Se", "Se", "Mg", "Se", "Se", "Al", "Al", "Se", "Se"], "cell": [[10.484153, 0.0, 0.0], [-5.242076, 9.079543, 0.0], [0.0, 0.0, 31.507911]], "positions": [[0.0, 2.017677, 7.0], [0.0, 0.0, 8.078039], [0.0, 0.0, 10.51785], [0.0, 2.017677, 11.595889], [-1.747359, 5.044191, 7.0], [-1.747359, 3.026514, 8.078039], [-1.747359, 3.026514, 10.51785], [-1.747359, 5.044191, 11.595889], [-3.494718, 8.070705, 7.0], [-3.494718, 6.053029, 8.078039], [-3.494718, 6.053029, 10.51785], [-3.494718, 8.070705, 11.595889], [3.494718, 2.017677, 7.0], [3.494718, 0.0, 8.078039], [3.494718, 0.0, 10.51785], [3.494718, 2.017677, 11.595889], [1.747359, 5.044191, 7.0], [1.747359, 3.026514, 8.078039], [1.747359, 3.026514, 10.51785], [1.747359, 5.044191, 11.595889], [0.0, 8.070705, 7.0], [0.0, 6.053029, 8.078039], [0.0, 6.053029, 10.51785], [0.0, 8.070705, 11.595889], [6.989435, 2.017677, 7.0], [6.989435, 0.0, 8.078039], [6.989435, 0.0, 10.51785], [6.989435, 2.017677, 11.595889], [5.242076, 5.044191, 7.0], [5.242076, 3.026514, 8.078039], [5.242076, 3.026514, 10.51785], [5.242076, 5.044191, 11.595889], [3.494718, 8.070705, 7.0], [3.494718, 6.053029, 8.078039], [3.494718, 6.053029, 10.51785], [3.494718, 8.070705, 11.595889], [7.798681, 2.764155, 19.7214], [5.552077, 3.196515, 18.277391], [6.300944, 1.034718, 21.16541], [5.552077, 3.196515, 15.991493], [6.300944, 1.034718, 23.451307], [7.798681, 2.764155, 14.934889], [7.798681, 2.764155, 24.507911], [4.803208, 5.35831, 19.7214], [2.556604, 5.79067, 18.277391], [3.305472, 3.628873, 21.16541], [2.556604, 5.79067, 15.991493], [3.305472, 3.628873, 23.451307], [4.803208, 5.35831, 14.934889], [4.803208, 5.35831, 24.507911], [4.05434, 1.467078, 19.7214], [1.807736, 1.899437, 18.277391], [-2.685472, 8.817184, 21.16541], [1.807736, 1.899437, 15.991493], [-2.685472, 8.817184, 23.451307], [4.05434, 1.467078, 14.934889], [4.05434, 1.467078, 24.507911], [1.807736, 7.952466, 19.7214], [-0.438868, 8.384825, 18.277391], [0.31, 6.223029, 21.16541], [-0.438868, 8.384825, 15.991493], [0.31, 6.223029, 23.451307], [1.807736, 7.952466, 14.934889], [1.807736, 7.952466, 24.507911], [1.058868, 4.061233, 19.7214], [-1.187736, 4.493592, 18.277391], [-0.438868, 2.331796, 21.16541], [-1.187736, 4.493592, 15.991493], [-0.438868, 2.331796, 23.451307], [1.058868, 4.061233, 14.934889], [1.058868, 4.061233, 24.507911], [0.31, 0.17, 19.7214], [8.547549, 0.602359, 18.277391], [4.05434, 7.520106, 21.16541], [8.547549, 0.602359, 15.991493], [4.05434, 7.520106, 23.451307], [0.31, 0.17, 14.934889], [0.31, 0.17, 24.507911], [-1.936604, 6.655388, 19.7214], [6.300945, 7.087747, 18.277391], [7.049812, 4.925951, 21.16541], [6.300945, 7.087747, 15.991493], [7.049812, 4.925951, 23.451307], [-1.936604, 6.655388, 14.934889], [-1.936604, 6.655388, 24.507911]]}, "relaxed": {"symbols": ["S", "Ga", "Ga", "S", "S", "Ga", "Ga", "S", "S", "Ga", "Ga", "S", "S", "Ga", "Ga", "S", "S", "Ga", "Ga", "S", "S", "Ga", "Ga", "S", "S", "Ga", "Ga", "S", "S", "Ga", "Ga", "S", "S", "Ga", "Ga", "S", "Mg", "Se", "Se", "Al", "Al", "Se", "Se", "Mg", "Se", "Se", "Al", "Al", "Se", "Se", "Mg", "Se", "Se", "Al", "Al", "Se", "Se", "Mg", "Se", "Se", "Al", "Al", "Se", "Se", "Mg", "Se", "Se", "Al", "Al", "Se", "Se", "Mg", "Se", "Se", "Al", "Al", "Se", "Se", "Mg", "Se", "Se", "Al", "Al", "Se", "Se"], "cell": [[10.484153, 0.0, 0.0], [-5.242076, 9.079543, 0.0], [0.0, 0.0, 31.703788]], "positions": [[-0.002031, 2.016363, 7.00003], [0.000178, 0.000554, 8.123934], [0.002254, 0.001856, 10.567564], [-0.002149, 2.0207, 11.687964], [-1.746399, 5.041426, 7.001997], [8.736079, 3.024614, 8.122694], [8.734741, 3.022439, 10.563619], [-1.745632, 5.036289, 11.685136], [-3.496141, 8.071489, 7.00039], [6.992161, 6.054119, 8.120074], [6.999784, 6.055558, 10.558075], [-3.494248, 8.068704, 11.687213], [3.489049, 2.016756, 7.002315], [3.49341, -0.001246, 8.122069], [3.491685, -0.002029, 10.562177], [3.484233, 2.027975, 11.656949], [1.74623, 5.046153, 7.001244], [1.742891, 3.027981, 8.119849], [1.735945, 3.033852, 10.55585], [1.754592, 5.054666, 11.670299], [-0.001814, 8.069662, 7.002116], [-0.001408, 6.0532, 8.123404], [-0.002793, 6.055291, 10.565356], [-0.00601, 8.072422, 11.687688], [6.990073, 2.013049, 7.001559], [6.989276, -0.003559, 8.122188], [6.988129, -0.010375, 10.562466], [6.979159, 2.007558, 11.665945], [5.243815, 5.044832, 7.001709], [5.241493, 3.024222, 8.114911], [5.2403, 3.020151, 10.545126], [5.250456, 5.036469, 11.650473], [3.496007, 8.072346, 7.0], [3.495131, 6.054982, 8.118712], [3.499564, 6.058676, 10.554401], [3.49976, 8.06984, 11.685641], [7.807187, 2.772429, 19.965285], [5.550447, 3.19684, 18.542639], [6.302231, 1.040578, 21.387036], [5.555225, 3.195686, 16.248822], [6.301555, 1.033685, 23.68227], [7.803485, 2.770819, 15.224563], [7.799886, 2.762667, 24.701586], [4.809873, 5.375051, 19.961427], [2.553865, 5.796303, 18.541377], [3.312382, 3.631477, 21.384395], [2.551217, 5.790774, 16.247279], [3.30428, 3.62932, 23.67902], [4.798029, 5.362174, 15.24277], [4.803691, 5.358158, 24.6998], [4.050042, 1.460861, 19.965055], [1.808052, 1.892178, 18.536472], [-2.687489, 8.812465, 21.384986], [1.807002, 1.895208, 16.242106], [-2.683943, 8.81764, 23.679885], [4.061212, 1.461589, 15.235333], [4.053904, 1.467169, 24.701138], [1.798382, 7.965473, 19.959452], [-0.443797, 8.380156, 18.539824], [0.316252, 6.219786, 21.3862], [-0.434977, 8.382608, 16.245375], [0.306988, 6.222112, 23.681251], [1.807722, 7.951077, 15.218821], [1.807599, 7.951267, 24.700848], [1.068613, 4.054865, 19.954521], [-1.182115, 4.493149, 18.536332], [-0.435827, 2.333781, 21.387755], [-1.187502, 4.49549, 16.241575], [-0.436118, 2.331909, 23.683398], [1.056371, 4.054421, 15.224466], [1.058325, 4.061011, 24.703788], [0.297259, 0.169968, 19.966004], [8.546418, 0.605414, 18.532969], [4.048664, 7.52334, 21.38777], [8.549202, 0.602731, 16.237846], [4.054307, 7.519906, 23.682495], [0.308877, 0.167621, 15.216132], [0.311464, 0.16972, 24.699022], [-1.934633, 6.645573, 19.966907], [6.308645, 7.093403, 18.537476], [7.04954, 4.92445, 21.38807], [6.302673, 7.090689, 16.242813], [7.050444, 4.92497, 23.683085], [-1.935647, 6.66044, 15.219274], [-1.937749, 6.656804, 24.70184]]}}, "notes_on_the_results": {"warnings": ["One barrier is too near zero for this method to settle the type of alignment."]}, "run_times": ["r²SCAN+rVV10 relaxation of a free sheet in VASP, on 9×9 k-points (4 atoms): 364 s on 16 vCPUs (AMD EPYC).", "r²SCAN and HSE06 bands of a free sheet in VASP, on 18×18 k-points (4 atoms): 616 s on 16 vCPUs (AMD EPYC).", "r²SCAN bands of a free sheet with spin–orbit coupling in VASP, on 36×36 k-points (4 atoms): 1,015 s on 16 vCPUs (AMD EPYC).", "r²SCAN+rVV10 relaxation of a free sheet in VASP, on 8×8 k-points (7 atoms): 272 s on 16 vCPUs (AMD EPYC).", "r²SCAN and HSE06 bands of a free sheet in VASP, on 12×12 k-points (7 atoms): 394 s on 16 vCPUs (AMD EPYC).", "r²SCAN bands of a free sheet with spin–orbit coupling in VASP, on 24×24 k-points (7 atoms): 183 s on 16 vCPUs (AMD EPYC).", "r²SCAN+rVV10 search for the stack's spacing in VASP, on 2×2 k-points (85 atoms): 970 s on 60 vCPUs (AMD EPYC).", "r²SCAN+rVV10 relaxation of the stack in VASP, on 2×2 k-points (85 atoms): 2,390 s on 60 vCPUs (AMD EPYC).", "r²SCAN+rVV10 energy and dipole of the stack in VASP, on 2×2 k-points (85 atoms): 523 s on 60 vCPUs (AMD EPYC).", "r²SCAN+rVV10 energy and dipole of the stack's lower sheet in VASP, on 2×2 k-points (36 atoms): 822 s on 60 vCPUs (AMD EPYC).", "r²SCAN+rVV10 energy and dipole of the stack's upper sheet in VASP, on 2×2 k-points (49 atoms): 223 s on 60 vCPUs (Intel Xeon)."]}